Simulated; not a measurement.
{"formula": "C16H17NO5S", "space_group": "P-1", "property": "band gap", "method": {"name": "HSE06, without phonons or spin–orbit coupling, but for the values that name the coupling", "program": "dft", "known_error": ""}, "notes": ["HSE06's band edges were sought on its k-mesh, at points where the ground state's bands lie at or near their edges, and where its own levels pointed to a narrower gap. So a place that symmetry doesn't fix is usually taken from those bands, and is only rough.", "Coordinates of k are in the reciprocal axes of the conventional cell."], "caution": "The crystal's structure or ground state is in some doubt; see the notes after the results.", "structure": {"cell": {"a": 8.055, "b": 8.479, "c": 12.553, "alpha": 101.74, "beta": 105.89, "gamma": 101.29}, "sites": [["C", "2i", 0.0185, 0.1817, 0.1133], ["C", "2i", 0.018, 0.2561, 0.0243], ["C", "2i", 0.1414, 0.7181, 0.0373], ["C", "2i", 0.1363, 0.8706, 0.8602], ["C", "2i", 0.1197, 0.381, 0.7706], ["C", "2i", 0.2071, 0.4744, 0.7018], ["C", "2i", 0.1801, 0.1017, 0.4248], ["C", "2i", 0.2349, 0.279, 0.4196], ["C", "2i", 0.2599, 0.4143, 0.524], ["C", "2i", 0.2936, 0.8418, 0.9216], ["C", "2i", 0.2978, 0.7633, 0.0097], ["C", "2i", 0.2544, 0.316, 0.324], ["C", "2i", 0.2869, 0.907, 0.5218], ["C", "2i", 0.3058, 0.4784, 0.3116], ["C", "2i", 0.3783, 0.946, 0.6494], ["C", "2i", 0.4649, 0.7231, 0.0712], ["H", "2i", -0.0202, 0.3166, 0.722], ["H", "2i", 0.1451, 0.6597, 0.1069], ["H", "2i", 0.1391, 0.5665, 0.675], ["H", "2i", 0.1321, 0.9296, 0.7908], ["H", "2i", 0.1257, 0.4704, 0.8486], ["H", "2i", 0.1432, 0.8518, 0.4961], ["H", "2i", 0.1407, 0.293, 0.005], ["H", "2i", 0.1885, 0.2885, 0.7948], ["H", "2i", 0.3484, 0.5386, 0.7477], ["H", "2i", 0.3135, 0.0243, 0.6952], ["H", "2i", 0.3698, 0.8304, 0.6753], ["H", "2i", 0.346, 0.8286, 0.4716], ["H", "2i", 0.4144, 0.8774, 0.9], ["H", "2i", 0.4437, 0.5874, 0.0536], ["H", "2i", 0.4998, 0.7699, 0.1642], ["H", "2i", 0.5192, 1.0128, 0.673], ["H", "2i", 0.4238, 0.2262, 0.9564], ["O", "2i", 0.0308, 0.0107, 0.3742], ["O", "2i", 0.1958, 0.3522, 0.5979], ["O", "2i", 0.3159, 0.0671, 0.4931], ["O", "2i", 0.3257, 0.5608, 0.5366], ["O", "2i", 0.3625, 0.2127, 0.1458], ["N", "2i", 0.3477, 0.6025, 0.2885], ["S", "2i", 0.2233, 0.1496, 0.1948]], "relaxed_in": "r²SCAN+rVV10", "starting_structure": "a measured one from the Crystallography Open Database"}, "values": {"band_gap_eV": 3.05, "gap_type": "indirect", "valence_top_at": "Γ", "conduction_bottom_at": "zone-boundary point k = (0, 0.5, −0.5)", "least_direct_gap_eV": 3.09, "least_direct_gap_at": "near k = (0.17, 0.18, 0.23)", "band_gap_with_spin_orbit_eV": 3.05}, "ground_state": {"method": "r²SCAN+rVV10", "program": "dft", "energy_above_hull_meV_per_atom": 260, "band_gap_eV": 2.22, "magnetic_order": "none"}, "notes_on_the_results": {"notes": ["Spin–orbit coupling doesn't change the gap in r²SCAN on this structure, and so is taken not to change HSE06's.", "The remaining notes are on the crystal's structure and ground state.", "The crystal's relaxation moved far from the starting structure.", "Its volume ends 8% smaller than in the measured structure from which it began. The calculation leaves out thermal and zero-point expansion."]}, "run_times": {"this_property": ["HSE06 single point with band energies (80 atoms, 12 k-points, bands at 7 k-points): 61 s on 32 vCPUs (Intel Xeon).", "r²SCAN single point, 2 runs (80 atoms): 19 s (18 k-points) and 48 s (60 k-points) on 16 vCPUs (Intel Xeon).", "r²SCAN single point with band energies, 2 runs (80 atoms, 18 k-points): 52 s (bands at 74 k-points) and 58 s (bands at 95 k-points) on 16 vCPUs (Intel Xeon).", "r²SCAN+SOC single point with band energies (80 atoms, 18 k-points, with a search for the band edges over many further k-points): 58 s on 16 vCPUs (Intel Xeon).", "Together these used 95 vCPU-minutes.", "Of these, the runs added for a study of the band edges with spin–orbit coupling (methods run: r²SCAN, r²SCAN+SOC) used 63 vCPU-minutes.", "A calculation may also rest on runs that weren't added for it."]}}